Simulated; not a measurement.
{"formula": "Ag3GeF8", "space_group": "C222", "property": "magnetic moments under pressure", "method": {"name": "r²SCAN, from cells of slightly less and more volume with the shape and atoms relaxed, at 0 K", "program": "dft", "known_error": "In our tests of r²SCAN on three strongly magnetic metals, the net moment's fall with pressure was within 12% of the measured one in two of them, but three times too small in YFe₂, and in 29 crystals whose d ln m/d ln V was 1 or more, another meta-GGA found no magnetic order in half, and typically differed by a factor of two in the rest."}, "notes": ["The remaining notes are on the crystal's structure and ground state.", "Without a U, r²SCAN can turn an insulating oxide or halide with moments into a metal.", "r²SCAN can give a metal moments that are too large, or that the real one lacks, and can choose the wrong order."], "caution": "Some of these results are doubtful; see the notes after them.", "values": {"log_moment_slope_with_log_volume": 0.02, "hydrostatic_bulk_modulus_GPa": 22.3}, "structure": {"cell": {"a": 5.557, "b": 10.67, "c": 6.798}, "sites": [["Ag", "2a", 0, 0, 0], ["Ag", "4k", 0.25, 0.25, 0.7567], ["Ge", "2d", 0, 0, 0.5], ["F", "4g", 0, 0.202, 0], ["F", "4h", 0, 0.1726, 0.5], ["F", "8l", 0.2267, 0.0054, 0.6876]], "relaxed_in": "r²SCAN", "starting_structure": "a calculated one from the Alexandria database"}, "ground_state": {"method": "r²SCAN", "program": "dft", "energy_above_hull_meV_per_atom": 61, "magnetic_order": "ferromagnetic", "kind_of_order_is_decided_in_this_method": false}, "notes_on_the_results": {"notes": ["With 2% less and more volume (steps of 0.02 in ln V), and the shape and atoms relaxed, in the same magnetic order, the pressure changes by +0.50 and −0.39 GPa, which is a bulk modulus of 22.3 GPa. Each 1% of volume changes a by 0.75%, b by 0.34% and c by −0.10%.", "The integral of the spin density's size, which is 0.09 μB per atom, changes by −0.11% when squeezed and by −0.03% when stretched, so d ln m/d ln V is 0.02. The net moment doesn't change.", "In this method a strain lowers the structure's energy, so it is mechanically unstable, and these results are for it with its symmetry kept.", "The remaining notes are on the crystal's structure and ground state.", "The magnetic order is undecided, since the lowest states are too close to rank with confidence.", "The ground state's Fermi level lies about 0.5 eV below a gap of about 1.8 eV, with 1 hole between them for every 12 atoms."]}, "run_times": {"this_property": ["r²SCAN relaxation in a fixed cell, 6 runs (12 atoms, 480 k-points, spin-polarised): from 34 s (3 steps) to 2.1 min (5 steps) on 16 vCPUs, summing to 9.0 min."]}}